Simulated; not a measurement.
{"formula": "Rb3Pr3P4S16", "space_group": "P-1", "property": "point defect", "of": {"defect": "Zr on Pr's site", "site": ["Pr", "2i", 0.2681, 0.9836, 0.5254]}, "method": {"name": "DD-RSH-CAM supercell at one k-point, with the atoms held where r²SCAN+rVV10 left them after a search in PBEsol, and corrected for its size, with a higher spin's energy counted from its closed shell's by a second code", "program": "VASP 6.6.1, with our DFT code for the band gap and the permittivities, our DFT code for the energy of a higher spin against its closed shell, and pydefect 0.10.1 for the correction", "known_error": "Seventeen donors' levels were 0.19 eV from measured ones on average, but the six deeper than 0.1 eV were 0.4 off and the worst 1.7. None of those checks against measurement had a state whose energy was counted from its closed shell's by a second code, as one is here."}, "notes": ["Charges from +1 to −1 were calculated, in a supercell of 104 atoms whose images lie 12.8 Å apart. There, at one mean-value k-point, away from Γ, VASP relaxed 13 defect structures with PBEsol, and then, with r²SCAN+rVV10, the best at each charge that the defect held. A relaxation stops, often at its first step in the second functional, once it is predicted to gain under 4 meV more in the first or 8 meV in the second, and that gain is counted. One that runs out of steps may have up to 50 meV left. The size correction (after Kumagai and Oba) uses a static permittivity of 6.2 to 9.6 by axis. Of three sites it is on the one that is lowest at a charge of +1, by 0.01 and 0.17 eV in PBEsol. Its other charges were started only there, and on another site its levels may differ.", "Where Zr has a partly filled d or f shell, its levels are less sure, since its structures and spins come from semilocal functionals, and a hybrid too can misplace such a shell.", "The remaining notes are on the crystal's structure and ground state.", "Pr is calculated as trivalent, with its 4f electrons held in the core, so their moment and levels are left out. Its PAW file is pslibrary's, regenerated with an added f projector that was set by agreement with VASP.", "The gap in r²SCAN+rVV10 is usually too narrow, but the 4f levels that are left out, above all Pr's and Tb's, can really lie inside a wide gap, and make the real one narrower still."], "caution": "Some of these results are doubtful; see the notes after them.", "structure": {"cell": {"a": 9.267, "b": 10.505, "c": 14.499, "alpha": 83.52, "beta": 87.93, "gamma": 80.34}, "sites": [["Rb", "2i", 0.1105, 0.1901, 0.2537], ["Rb", "2i", 0.231, 0.4207, 0.6492], ["Rb", "2i", 0.2934, 0.9181, 0.923], ["Pr", "2i", 0.2462, 0.4685, 0.9978], ["Pr", "2i", 0.2571, 0.7193, 0.2644], ["Pr", "2i", 0.2681, 0.9836, 0.5254], ["P", "2i", 0.0329, 0.2791, 0.9021], ["P", "2i", 0.0528, 0.7465, 0.489], ["P", "2i", 0.4944, 0.4281, 0.1848], ["P", "2i", 0.4928, 0.0647, 0.6853], ["S", "2i", 0.0011, 0.6839, 0.9612], ["S", "2i", 0.0589, 0.9133, 0.3959], ["S", "2i", 0.0581, 0.876, 0.1244], ["S", "2i", 0.0752, 0.5581, 0.1751], ["S", "2i", 0.1279, 0.5891, 0.4228], ["S", "2i", 0.1569, 0.2522, 0.4667], ["S", "2i", 0.1799, 0.747, 0.6011], ["S", "2i", 0.252, 0.2593, 0.883], ["S", "2i", 0.2732, 0.0803, 0.7038], ["S", "2i", 0.2862, 0.6311, 0.8281], ["S", "2i", 0.3957, 0.9414, 0.1949], ["S", "2i", 0.3943, 0.2885, 0.1389], ["S", "2i", 0.43, 0.4662, 0.314], ["S", "2i", 0.4436, 0.6016, 0.0959], ["S", "2i", 0.4476, 0.1016, 0.3789], ["S", "2i", 0.4511, 0.7852, 0.4058]], "relaxed_in": "r²SCAN+rVV10", "starting_structure": "a measured one from the Crystallography Open Database"}, "values": {"host_band_gap_eV": 4.15, "stable_charges": [1, 0, -1], "transition_levels": [{"charges": "+1/0", "above_valence_band_eV": 2.58, "below_conduction_band_eV": 1.56}, {"charges": "0/-1", "above_valence_band_eV": 3.78, "below_conduction_band_eV": 0.37}]}, "ground_state": {"method": "r²SCAN+rVV10", "program": "our DFT code", "energy_above_hull_meV_per_atom": 0, "magnetic_order_without_4f_moments": "none"}, "notes_on_the_results": {"notes": ["VASP then ran DD-RSH-CAM on three of the defect's structures and on the perfect cell, with the atoms held. Those are the states that were stable in r²SCAN or might become so, with any other spin that lay lowest in PBEsol but that neither of the two could hold, and the hybrid hasn't tested any other charge. The valence-band top is the perfect cell's highest level, moved by r²SCAN's step from its k-point to the true top, and the gap of 4.1 eV is DD-RSH-CAM's by our DFT code. The 4f electrons of Pr are held in the core, so any band edge, level or trapping that they would bring is left out. DD-RSH-CAM's share of exact exchange falls from 100% at short range to 23% at long range, which is the inverse of the crystal's electronic permittivity, and is half way between at 0.4 Å.", "As the Fermi level rises through the gap, the defect's charge goes from +1 to 0, then −1. (+1/0) lies 2.58 eV above the valence-band top and 1.56 eV below the conduction-band bottom. (0/−1) lies 3.78 eV above the valence-band top and 0.37 eV below the conduction-band bottom.", "At a charge of +1, it has 8 S at 2.60 to 3.01 Å and 1 P at 3.36 Å, where Pr had 8 S at 2.84 to 3.25 Å and 1 P at 3.44 Å. At a charge of 0, with one unpaired electron and 81% of the atoms' spin on one Zr, it has 7 S at 2.63 to 2.88 Å and 1 P at 3.29 Å, where Pr had 8 S at 2.84 to 3.25 Å and 1 P at 3.44 Å (of which 1 S is now 3.67 Å away). At a charge of −1, with two unpaired electrons and 57% of the atoms' spin on one Zr, it has 7 S at 2.63 to 2.88 Å and 1 P at 3.29 Å, where Pr had 8 S at 2.84 to 3.25 Å and 1 P at 3.44 Å (of which 1 S is now 3.77 Å away).", "Where a closed shell's last filled and first empty orbitals lay close in energy and were at least partly localised, our DFT code relaxed it in r²SCAN+rVV10 both without spin and as a triplet. For the charge of −1, where they lay 0.24 eV apart, the triplet was then relaxed in VASP too, and there it lies 0.01 eV lower than the closed shell. So the spin at −1 is unsure in r²SCAN+rVV10. Our DFT code then ran DD-RSH-CAM on both spins, each held at its own structure in r²SCAN+rVV10. The higher spin's energy is VASP's for the closed shell plus our DFT code's difference, and its atoms' spins are our DFT code's, by Hirshfeld's partition. In DD-RSH-CAM the triplet at −1 is 0.18 eV lower than the closed shell, and takes its place. No state with opposed spins and no net moment was sought.", "Each charge's spin was chosen at a k-point that splits degenerate levels, and in PBEsol unless another came close there or a triplet was run as above, so a higher one may be the true one. Only the nearest neighbours are listed, so longer bonds may be left out.", "In the study in r²SCAN, the last electron at a charge of −1 is bound hardly more deeply, if at all, than one that traps itself in the perfect crystal, which gains perhaps 0.25 eV with its self-interaction avoided. So it may belong or pass to the host, and that charge may not be stable."]}, "run_times": {"this_property": ["Our DFT code, r²SCAN DFPT permittivity and Born charges with their ground state (52 atoms, 12 k-points, 16-point k-mesh for the field's response in a reduced basis): 17 min on 16 vCPUs (Intel Xeon).", "Our DFT code, RPA@r²SCAN dielectric matrix at one q-point with its ground state (52 atoms, 1 k-point, 5,767 empty bands, 100 eV screening cutoff): 36 min on 16 vCPUs (Intel Xeon).", "Our DFT code, DD-RSH-CAM single point (52 atoms, 4 k-points): 13 min on 32 vCPUs (Intel Xeon).", "Our DFT code, DD-RSH-CAM's screened stand-in single point with band energies (52 atoms, 4 k-points, bands at 3 k-points): 16 min on 32 vCPUs (Intel Xeon).", "Our DFT code, r²SCAN single point, 2 runs (52 atoms): 21 s (8 k-points) and 33 s (32 k-points) on 16 vCPUs (Intel Xeon).", "Our DFT code, r²SCAN single point with band energies, 4 runs (52 atoms): from 17 s (18 k-points, bands at 4 k-points) to 90 s (8 k-points, bands at 41 k-points) on 16 vCPUs (Intel Xeon), summing to 3.5 min.", "Our DFT code, HSE06 single point with band energies (52 atoms, 4 k-points, bands at 3 k-points): 13 min on 32 vCPUs (Intel Xeon).", "Our DFT code, r²SCAN DFPT Γ-point phonons, permittivity and Born charges with their ground state (52 atoms, 12 k-points, 16-point k-mesh for the field's response in a reduced basis): 2.4 h on 16 vCPUs (AMD EPYC).", "pydefect, finite-size charge corrections, 17 runs: 2 to 4 s each on 4 vCPUs, summing to 38 s.", "Our DFT code, r²SCAN+rVV10 relaxation of a supercell's atoms, to compare its spins (104 atoms, 1 k-point, 4 steps): 3.6 min on 4 vCPUs (Intel Xeon).", "Our DFT code, r²SCAN+rVV10 relaxation of a supercell's atoms, to compare its spins (104 atoms, 1 k-point, spin-polarised, 6 steps): 6.0 min on 16 vCPUs (Intel Xeon).", "Our DFT code, DD-RSH-CAM single point of a supercell, to compare its spins, 2 runs (104 atoms, 1 k-point): 7.2 min and 17 min (spin-polarised) on 4 vCPUs (Intel Xeon).", "Its runs, timed or not, include those on the perfect crystal, and the semilocal search for the defect's structures."]}}